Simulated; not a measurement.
{"property": "capture of carriers at a defect's level", "host": "β-Ga₂O₃", "formula": "Ga2O3", "space_group": "C2/m", "defect": "Sb on a site of Ga", "symbol": "Sb_Ga", "level": "(+2/+1)", "lies_on": "site 2 of Ga's 2 kinds (6 O at a mean 2.00 Å in the crystal)", "series": ["Capture at the levels of Sb_Ga in β-Ga₂O₃", "Capture at the (+2/+1) level of Sb_Ga in β-Ga₂O₃, alone and with a neighbouring defect", "Capture at the (+2/+1) level of defects on a site of Ga in β-Ga₂O₃", "Capture at the (+2/+1) level of Sb on a cation's site, in several hosts"], "method": "Every value is calculated by DFT, and not measured, in our plane-wave PAW DFT code. Each is under its method's name: the screened hybrid HSE06; DD-r²SCAN, which is r²SCAN with a share of 1/ε∞ = 0.265 of unscreened exact exchange; the middle-range hybrid HISS; or plain r²SCAN, whose gap is too narrow. The cell has 170 sites, on r²SCAN's lattice, with one mean-value k-point and smooth cutoffs centred on 510 eV (HSE06 and HISS) and 540 eV (DD-r²SCAN and r²SCAN). Each charge's start came from a search of many sites, shapes and spins in r²SCAN and HSE06. HSE06 relaxed those starts. To find two states that a downhill path joins, one charge's structure is then given the other charge and relaxed. Each method relaxed both states at those spins, and followed each along the line through the minima, with closed shells kept unpolarised. Lower electronic states were searched for at both minima's structures, and not at the other points. The points take a looser SCF tolerance than the default, which moved a test's energy by under 0.2 meV. Where the carrier leaves its orbital on the defect, the difference of the two curves is extended as a straight line. Levels have Kumagai and Oba's correction (Phys. Rev. B 89, 195205), and count from that method's own band edges. The ions beyond the cell are added, as a second vibration that a point charge displaces, to the relaxation energies, Huang–Rhys factors, light, barriers and cross-sections. Cross-sections follow Alkauskas, Yan and Van de Walle (Phys. Rev. B 90, 075202), on each method's anharmonic curves. All take HSE06's electron–phonon coupling with the bands within 26 meV of the edge, uncorrected for the cell's charge, and a point charge's Sommerfeld factor at HSE06's harmonic mean mass. That analysis is by our own code. There is no spin–orbit coupling, dispersion term, vibrational entropy or narrowing of the gap by vibrations.", "lab_check": {"result": "This kind missed most of the marks that were set before it was compared with measurements. Only its levels passed. The figures are HSE06's, mostly for Si, Ge and GaN, and no gate oxide or silicon nitride was checked.", "levels": "Passed in HSE06 and DD-r²SCAN, and missed in the other two. 55 of 57 were found, and missed by 0.13 eV on average (10% of the gap), and by up to 0.67. DD-r²SCAN's missed by 0.13, HISS's by 0.18 and r²SCAN's by 0.28. Differences within a host missed by 0.14 eV, which is 90% of their mean size, though those over 0.2 eV had the right sign in 93% of pairs. The only three in oxides (Ga₂O₃ and ZnO) were all about 0.4 eV too shallow (34 to 71% of their depth). HSE06's gaps of GaN and AlN are 8% too narrow, and the other hybrids' 5 to 16% too wide. Oxides' gaps may be further off.", "relaxation_energies": "Missed. 20 were too large by 0.17 eV on average (53% of the measured mean), as an offset and not a factor, and the other hybrids' were larger still. In GaN about 0.07 eV of that comes from how the measured ones are defined. Changes within a host were good to 28%, and those over 0.1 eV had the right sign in 96% of pairs. Ten phonon energies were 37% too low, largely as they leave out the ions beyond the cell.", "light": "Missed. All 16 energies were too low, by 0.45 eV on average (17%; DD-r²SCAN's missed by 12% and HISS's by 11%) and by up to 1.3 in ZnO, though changes over 0.2 eV within a host all had the right sign. Ten widths in GaN were within 11% on average, but their order was unreliable.", "cross_sections": "Missed badly. 30 of 44 got a value. The 16 that release under three times their relaxation energy were off by a median factor of 10, and by up to 10⁵. The other 14 were off by a median factor of about 6,000, and by up to 10¹⁰ or more, nearly all too low, as were all 7 at attractive centres.", "barriers": "Missed. The cross-sections' own had a value for only 11, which missed by 0.02 eV on average, or as much as their size. Of the 16 classical barriers on the curves, 8 were under 0.1 eV, and the rest were 0.12 to 2.3 eV. So a high barrier or a small cross-section here doesn't show that the real capture is slow."}, "known_error": "A random sample, of 69 levels of 25 defects, was repeated in HSE06 in a cell about twice as large, at one k-point. In gaps over 2 eV the levels moved by 0.3% of the gap on average, the relaxation energies by 1.5% of their mean and the barriers by 5% of theirs. In narrower gaps those were 1.3%, 7% and 27%, the last mostly in a few cases. Cross-sections typically moved under twofold, but at worst by over 10⁵ (in Ge). By the later, fuller set of those repeats, about one in nine distances between the minima, and one in seven Huang–Rhys factors, moved by 10% or more. Searching 26 crossings in all coordinates changed their barriers by about 20% of their mean, and lowered 5 by over 0.1 eV. In a small cell, VASP's HSE06 repeated 172 sums of the two relaxation energies to 0.3% of their mean in the wider gaps, and to 0.5% in the narrower. In one more it ended in another electronic state, and was 55% higher. A barrier that rests on an extended curve is rough. Searching 47 defects again, with three times the random moves, found a state that was over 0.1 eV lower at 5 of their 154 stable charges (3%), all in oxides.", "definitions": "Q is the mass-weighted distance along the straight line from the higher charge's minimum (x = 0) to the lower's (x = 1). A charge's relaxation energy is its energy at the other's structure above its own minimum. Its phonon energy is from the cell's curvature along Q about that minimum, and its Huang–Rhys factor counts the phonons in its relaxation. A barrier on the curves is the least classical energy at which the two states meet, with the carrier at its band's edge. Tunnelling or a crossing off the line can make a real activation energy far lower, and a repulsive centre's field adds to it. Marcus's is (released − λ)²/4λ, for the mean relaxation energy λ, where the two are within twofold. A capture is inverted if it releases more than the final charge's relaxation energy. Light's energies are vertical ones, between the level and that band's edge. They're given where they lie in the gap and both charges keep the carrier on the defect, and don't show that it glows. A width is at half height, for a Gaussian. It takes one vibration along the line for all those in the cell, and so is narrower than they would give wherever soft and stiff ones both take part. A cross-section is for direct capture by many phonons alone, into one final structure, and is the coefficient over √(3kT/m), with the density-of-states mass. It leaves out capture through excited or hydrogen-like states, other vibrations, Auger capture and light, so a real one can be far larger. The carrier is taken to be in its band, though many oxides trap holes by themselves. A host's atom between the sites, with an empty site beside it, has sometimes just swung aside by about 1 Å, with its bonds whole. A small v is a vacancy.", "notes_with_values_in_HSE06_unless_they_name_another_method": ["In this host HSE06 traps a hole with no defect, about 0.24 eV from its band's edge. So a defect binds one only by as much as its level is deeper than that.", "Some of these results are doubtful; see the notes after them."], "band_gap_eV": {"HSE06": 4.21, "DD-r²SCAN": 5.54, "HISS": 5.39, "r²SCAN": 3.02}, "level_above_valence_band_eV": {"HSE06": 3.76, "DD-r²SCAN": 4.63, "HISS": 4.66, "r²SCAN": 2.8}, "distance_between_the_minima_u½Å": {"HSE06": 1.85, "DD-r²SCAN": 2.1, "HISS": 2.13, "r²SCAN": 1.71}, "longest_move_of_an_atom_Å": {"HSE06": 0.14, "DD-r²SCAN": 0.2, "HISS": 0.2, "r²SCAN": 0.13}, "part_of_each_relaxation_energy_from_ions_beyond_the_cell_eV": 0.3, "states": [{"charge": 2, "net_spin_μB": 0, "structure_in_HSE06": "One Sb lies on a 6-fold site of Ga, with 6 O at 1.96 to 2.01 Å.", "relaxation_energy_eV": {"HSE06": 1.37, "DD-r²SCAN": 1.62, "HISS": 1.7, "r²SCAN": 1.15}, "phonon_energy_meV": {"HSE06": 55, "DD-r²SCAN": 55, "HISS": 56, "r²SCAN": 53}, "Huang_Rhys_factor": {"HSE06": 23.0, "DD-r²SCAN": 28.0, "HISS": 29.0, "r²SCAN": 20.0}}, {"charge": 1, "net_spin_μB": 1, "structure_in_HSE06": "One Sb lies on a 6-fold site of Ga, with 6 O at 2.05 to 2.17 Å.", "relaxation_is_a_rough_one_from_an_extended_curve_in": "HSE06, DD-r²SCAN, HISS and r²SCAN", "relaxation_energy_eV": {"HSE06": 0.95, "DD-r²SCAN": 1.2, "HISS": 1.33, "r²SCAN": 0.89}, "phonon_energy_meV": {"HSE06": 43, "DD-r²SCAN": 43, "HISS": 45, "r²SCAN": 36}, "Huang_Rhys_factor": {"HSE06": 19.0, "DD-r²SCAN": 25.0, "HISS": 27.0, "r²SCAN": 20.0}}], "electron_capture": {"reaction": "Sb_Ga(+2) + e⁻ → Sb_Ga(+1)", "centre": "attractive", "energy_released_eV": {"HSE06": 0.45, "DD-r²SCAN": 0.91, "HISS": 0.73, "r²SCAN": 0.23}, "barrier_rests_on_an_extended_curve_in": "HSE06, DD-r²SCAN, HISS and r²SCAN", "barrier_on_the_curves_eV": {"HSE06": 0.08, "DD-r²SCAN": 0.02, "HISS": 0.08}, "Marcus's_barrier_eV": {"HSE06": 0.11, "DD-r²SCAN": 0.04, "HISS": 0.1, "r²SCAN": 0.16}, "absorbed_light_that_frees_the_carrier_eV": {"HSE06": 1.82, "DD-r²SCAN": 2.53, "HISS": 2.43, "r²SCAN": 1.38}, "doubts_on_the_cross_section": "A value over 1.6e-13 cm² passes what s-wave scattering allows at 300 K, so it only shows that the capture is very fast.", "direct_multiphonon_cross_section_at_300_K_cm²": {"HSE06": 1.1e-12, "DD-r²SCAN": 8.3e-12, "HISS": 1.1e-12, "r²SCAN": 9.5e-14}, "its_range_among_the_hybrids_in_decades": 0.9, "in_HSE06": {"coupling_eV_per_u½Å": 0.47, "coupling_taken_at": "Sb_Ga(+1)", "Sommerfeld_factor_at_300_K": 15.0, "coefficient_at_300_K_cm³_per_s": 2.4e-05, "cross_section_cm²": {"150 K": 1.4e-12, "450 K": 1e-12}, "its_activation_energy_near_300_K_eV": 0.0}}, "hole_capture": {"reaction": "Sb_Ga(+1) + h⁺ → Sb_Ga(+2)", "centre": "repulsive", "energy_released_eV": {"HSE06": 3.76, "DD-r²SCAN": 4.63, "HISS": 4.66, "r²SCAN": 2.8}, "Marcus's_barrier_eV": {"HSE06": 1.46, "DD-r²SCAN": 1.84, "HISS": 1.63, "r²SCAN": 0.77}, "emitted_light_eV": {"HSE06": 2.39, "DD-r²SCAN": 3.01, "HISS": 2.96, "r²SCAN": 1.64}, "its_width_at_0_K_eV": {"HSE06": 0.67, "DD-r²SCAN": 0.7, "HISS": 0.71, "r²SCAN": 0.64}, "doubts_on_the_cross_section": "The coupling along the line is very weak, as it is where symmetry forbids it, so other vibrations, or a band just past the edge, may carry the capture. A point charge overstates the repulsion of so heavy or weakly screened a carrier.", "direct_multiphonon_cross_section_at_300_K_cm²": {"HSE06": "under 1e-24", "DD-r²SCAN": "under 1e-24", "HISS": "under 1e-24", "r²SCAN": "under 1e-24"}, "in_HSE06": {"coupling_eV_per_u½Å": 0.002, "coupling_taken_at": "Sb_Ga(+1)", "Sommerfeld_factor_at_300_K": 1.4e-05}}, "agreement_between_methods": {"the_level_lies": {"in the gap's upper half": "HSE06, DD-r²SCAN, HISS and r²SCAN"}, "the_lower_barrier_on_the_curves_is": {"the electron's": "HSE06, DD-r²SCAN, HISS and r²SCAN"}, "the_electron's_capture_is": {"not inverted": "HSE06, DD-r²SCAN, HISS and r²SCAN"}, "the_hole's_capture_is": {"inverted": "HSE06, DD-r²SCAN, HISS and r²SCAN"}, "range_of_λ_among_the_hybrids_as_percent_of_its_mean": 26}, "atoms_in_HSE06": {"orbital_that_takes_the_carrier": "By Löwdin's projections at x = 0.5 and one k-point, which can make like atoms differ, it has 24% on Sb1 (mostly s), 6% on O1 (mostly p), 6% on O2 (mostly p), 6% on O3 (mostly p), 5% on O5 (mostly p) and 5% on O6 (mostly p), and 11% on the half of the atoms that is furthest from the defect.", "bonds_and_near_distances_that_change_most_Å_from_+2_to_+1": ["O5–Sb1 2.013 → 2.172", "O6–Sb1 2.015 → 2.172", "O3–Sb1 1.961 → 2.067", "O4–Sb1 1.989 → 2.093", "O1–Sb1 1.957 → 2.046", "O2–Sb1 1.958 → 2.046"], "columns": "atom | place at x = 0, in Å from the defect's middle | move to x = 1, in Å | moments at x = 0 and 1, in μB | Bader charges likewise", "nearest_atoms": ["Sb1 | 0.00 0.00 0.00 | -0.01 0.00 -0.06 | 0.00 0.27 | 3.12 2.58", "O1 | 0.31 1.51 -1.21 | 0.06 0.10 -0.04 | 0.00 0.10 | -1.31 -1.31", "O2 | 0.32 -1.51 -1.21 | 0.06 -0.11 -0.04 | 0.00 0.10 | -1.31 -1.31", "O3 | -1.93 0.00 -0.37 | -0.11 0.00 -0.05 | 0.00 0.09 | -1.32 -1.32", "O4 | 1.90 0.00 0.58 | 0.07 0.00 0.06 | 0.00 0.08 | -1.33 -1.33", "O5 | -0.17 -1.46 1.37 | 0.03 -0.13 0.05 | 0.00 0.09 | -1.33 -1.33", "O6 | -0.18 1.46 1.37 | 0.03 0.13 0.04 | 0.00 0.09 | -1.33 -1.33"]}, "curves_in_HSE06": {"columns": "x | Q in u½Å | the cell's energy in eV above its own minimum, of Sb_Ga(+2) | of Sb_Ga(+1). Brackets mark a point that the curve leaves out, as one charge's electrons are changing their state there or before it, and a dash one that wasn't obtained.", "points": ["-1.30 | -2.41 | 2.625 | (3.113)", "-0.99 | -1.82 | 1.422 | (1.913)", "-0.67 | -1.24 | 0.620 | (1.104)", "-0.35 | -0.64 | 0.157 | (0.613)", "0.00 | 0.00 | 0.000 | (0.363)", "0.25 | 0.46 | 0.075 | (0.262)", "0.50 | 0.92 | 0.289 | 0.150", "0.75 | 1.39 | 0.625 | 0.044", "1.00 | 1.85 | 1.071 | 0.000", "1.46 | 2.70 | 2.135 | 0.168", "1.87 | 3.45 | 3.287 | 0.597", "2.33 | 4.31 | 4.790 | 1.385", "2.84 | 5.26 | 6.573 | 2.576"]}, "host_crystal": {"primitive_cell_Å": ["0.0000 3.0398 0.0000", "-1.3888 0.0000 5.6410", "6.1283 -1.5199 0.0022"], "supercell_matrix": [[-2, -2, -1], [-4, 1, 0], [1, -1, -2]], "nearest_image_Å": 12.6, "means_over_directions_in_r²SCAN": {"optical_permittivity": 3.78, "static_permittivity": 11.0, "mean_longitudinal_optical_phonon_meV": 80}, "masses_of_one_band_and_valley_in_HSE06": {"electron": {"density_of_states": 0.27, "harmonic_mean": 0.27}, "hole": {"density_of_states": 3.7, "harmonic_mean": 3.6}}}, "notes_on_the_results": {"notes_with_values_in_HSE06_unless_they_name_another_method": ["Sb_Ga(+1) is never the lowest charge (a negative U), by at least 0.22 eV: +2 and 0 are equal at 3.54 eV from the valence band's edge."]}, "run_times": ["HSE06 relaxation and search for lower electronic states in our DFT code, 3 runs (170 atoms): 20 to 25 s each on one H100.", "HSE06 in our DFT code: both charges' relaxations, the points of both curves, and the searches for lower electronic states (170 atoms): 177 s on one H100.", "HSE06 relaxation of the perfect supercell, and band edges in the primitive cell, in our DFT code (170 atoms): 19 s on one H200.", "HSE06 electron–phonon couplings with the band edges in our DFT code (170 atoms): 118 s on one H100.", "DD-r²SCAN in our DFT code: both charges' relaxations, the points of both curves, and the searches for lower electronic states (170 atoms): 242 s on one H100.", "DD-r²SCAN relaxation of the perfect supercell, and band edges in the primitive cell, in our DFT code (170 atoms): 17 s on one H200.", "HISS in our DFT code: both charges' relaxations, the points of both curves, and the searches for lower electronic states (170 atoms): 228 s on one H100.", "HISS relaxation of the perfect supercell, and band edges in the primitive cell, in our DFT code (170 atoms): 51 s on one H200.", "r²SCAN in our DFT code: both charges' relaxations, the points of both curves, and the searches for lower electronic states (170 atoms): 895 s on 32 vCPUs (AMD EPYC 9755).", "r²SCAN relaxation of the perfect supercell, and band edges in the primitive cell, in our DFT code (170 atoms): 20 s on 32 vCPUs (AMD EPYC)."]}